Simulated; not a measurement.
{"formula": "UO3", "space_group": "Pm-3m", "property": "Raman spectrum", "method": {"name": "harmonic modes at Γ, from force constants and Born charges by perturbation theory in r²SCAN", "program": "The DFT code, with our own scripts for the modes and their symmetries", "known_error": "In our tests on 40 insulators, half of 110 measured Raman lines were met within 1.4%, and nine in ten within 7%."}, "notes": ["The vibrations are calculated without spin–orbit coupling, which can shift them with such heavy atoms.", "The remaining notes are on the crystal's structure and ground state.", "A real form can lie above another if it is made at high pressure or temperature. DFT can also misrank two forms, as r²SCAN puts rutile above anatase, and hcp Co above bcc.", "Where empty 5f levels set the gap, that in r²SCAN can be far narrower than a hybrid functional's, and we haven't tested it against measurement.", "With spin–orbit coupling a gap in r²SCAN is usually too narrow, so it needn't be nearer the real one than the gap without."], "caution": "Some of these results are doubtful; see the notes after them.", "structure": {"cell": {"a": 4.14}, "sites": [["U", "1a", 0, 0, 0], ["O", "3d", 0.5, 0, 0]], "relaxed_in": "r²SCAN", "starting_structure": "a measured one from the Crystallography Open Database"}, "values": {"lines_allowed_by_symmetry": 0, "strongest_line_cm-1": null, "strongest_line_percent_of_area": null, "strongest_line_efficiency_1e-9_per_cm_per_sr": 0, "total_efficiency_1e-9_per_cm_per_sr": 0, "lines": [], "optical_modes_by_where_symmetry_allows_them": {"infrared": "2T1u", "neither Raman nor infrared": "T2u"}, "mean_electronic_permittivity": 5.84}, "ground_state": {"method": "r²SCAN", "program": "dft", "energy_above_hull_meV_per_atom": 19, "magnetic_order": "none"}, "notes_on_the_results": {"notes": ["There is no first-order Raman line. Weaker scattering by pairs of phonons isn't calculated.", "Its harmonic spectrum, by frozen waves, has a mode of 298i cm⁻¹ at R, so the crystal may distort at 0 K, and all of this is for the undistorted structure.", "The remaining notes are on the crystal's structure and ground state.", "The crystal lies 19 meV per atom above another structure of this formula, one from our own calculations in space group I4/mmm."]}, "run_times": {"this_property": ["r²SCAN DFPT Γ-point phonons, permittivity and Born charges with their ground state (4 atoms, 256 k-points, 256-point k-mesh for the field's response in a reduced basis, 800-point k-mesh for the sum of the electric susceptibility): 91 s on 4 vCPUs (Intel Xeon)."]}}